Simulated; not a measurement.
{"film": "Rh", "face": "Rh(111)", "precursor": "Rh(hfac)(CO)2", "co_reactants": ["O3", "H2"], "abbreviations": {"Hhfac": "hexafluoroacetylacetone (enol), C5H2O2F6", "hfac": "hexafluoroacetylacetonate, C5HO2F6"}, "about": "A calculated cycle of thermal atomic layer deposition (ALD), in growth on one face of the film itself, so it says nothing of nucleation on another material. Its values are calculated, and use a measurement only where they say so. The precursor and the process may never have been tried, and volatility wasn't calculated. * marks an adsorbed species, (g) a gas and (s) a solid. Formulas show which atoms are joined, and no multiple bonds.", "caveat": "In rev-vdW-DF2's tests of this slab with Cl, CO and an adatom, a finer k-mesh than the energies' moved an energy of adsorption by up to 0.01 eV (0.6%), a wider cell (where the site was the same) by 0.04 eV (2.1%), and more held layers by 0.06 eV (3.0%), where the percentages are of those energies' mean size. The clean slab has no moment in rev-vdW-DF2, but r²SCAN+rVV10 has a magnetic state that is 3 meV an atom lower, which isn't used.", "series": ["Thermal ALD on Rh(111) with O3 and then H2, in which the metal's precursor changes", "Thermal ALD on Rh(111) from Rh(hfac)(CO)2, in which the co-reactant changes", "Thermal ALD from Rh(hfac)(CO)2 and O3 and then H2, in which the film or its face changes"], "conditions": "Rh(hfac)(CO)2 at 10 Pa for 2 s, then O3 at 100 Pa for 10 s, then H2 at 100 Pa for 10 s, each followed by 5 s in vacuum.", "method": {"slab": "The slab was cut from the crystal at rev-vdW-DF2's lattice (a = 3.811 Å), and is 6.6 Å thick, with its lowest 50% of atoms held.", "dft": "Plane-wave PAW DFT in our DFT code. Each adsorbed fragment and each step was calculated alone on a slab about 11 to 14 Å wide. Learned potentials proposed poses and paths, and rev-vdW-DF2 gave the structures and the adsorbates' harmonic vibrations. r²SCAN+rVV10, optB88-vdW and RPBE are single points on those. optB88-vdW is close kin to rev-vdW-DF2, so their agreement shows little. RPBE has no dispersion, and can leave a molecule unbound on those structures, which acts as a false barrier to its landing, so its kinetics means little for bulky precursors. r²SCAN+rVV10 would make this slab a magnet, so for states with a moment it ran without spin, and rev-vdW-DF2's change with spin was added. ", "network": "The steps were listed by rule: the loss of each ligand, the scissions of small fragments, chosen transfers of H and of ligands, and the ways to volatile products. A step outside that list may be faster. A metal complex or silane that any of our cycles doses is taken only in the pose in which it lands, even where a step makes it on the face. Some have a form that is lower by 0.2 to about 2 eV, so such a step can be far too slow. A larger ligand breaks down only by the one or two routes that a rough search with the learned potential PET-MAD found easiest, and takes H in one order. That choice matters: for one Ru precursor, adding other cycles' carbon fragments cut the growth 7 to 600 times, and the precursor's own deposition thousands of times.", "rates": "Harmonic transition-state theory, on the adsorbates' own modes less a saddle's lowest, with those under 50 cm⁻¹ raised to that, and ideal gases with their full entropy. There's no tunnelling, and equivalent paths count once. Diffusion and a molecule's landing in its adsorbed state are assumed to have no barrier. An atom joins or leaves a solid, with no barrier, as a bare adatom. On a flat face a lone one usually lies well above the solid, so the last ligand may leave more easily at a real step or island. A metal atom can also do so with one of the face's O, as at a kink, and in a further run with one halogen. Either can give etching, which may or may not be real. Where DFT's layers of a compound film's own elements, or of Al or Zn, gather into islands, atoms also pass straight between those and the solids, which can speed etching as well as growth, though a step's values are a lone adatom's. Other atoms first have to leave theirs.", "simulation": "Our own mean-field rate equations, with 15 sites a nm² and nothing fitted to measurements, ran from the clean face for up to 100 cycles. Residues can go on building up for thousands, so even a growth that isn't marked as still changing may later fall, or stop. By-products never return, one with a metal, Si or B but no C or H leaves no faster than its vapour pressure in that functional allows (where it isn't also a reactant, and the calculated solids and 100 Pa of O2 can make it up; RPBE's is often many powers of ten above the others', and can give false etching), and the face keeps its structure. In a cycle, residues stay on top and block the face, and a solid that their chemical potentials favour is only noted. The precursor was also run by itself, on the steps that all its cycles on this face share, and once more with its metal's carbides, nitrides, oxides and phosphides free to grow and one atomic layer of the film within reach. Any carbon of its own can also become graphite, with no barrier, in a third such run, and in no other. In those three its own O, and its N except on a nitride, are crowded as its other fragments are. No other solid has a surface of its own, so the model can miss the growth of an oxide that ends a real window. The cycles ended sooner only where they repeated exactly, or were very slow to integrate. Any others are marked as still changing if their deposit varied by over 5% plus 0.005 atoms a nm² in the last 30, unless they swing. A swing's mean can depend on the time steps. Bare foreign adatoms that are under 1e-20 a site name no solid, unless the face also holds islands of them, or bare carbon chains.", "crowding": "A fragment's binding weakens as in DFT's layers of it, or of one with the same two or more atoms other than H, and steeply beyond the densest, which a small cell can make too sharp for a large ligand. Any other, and NH3, is raised by the layer's spreading pressure times its van der Waals footprint, and if it's volatile by at most its binding. Any attraction in DFT's layers is left out, unless single atoms gather into islands. A gas with a calculated vapour pressure counts as volatile above 1e-4 Pa, a sharp switch that can itself start or stop the growth. Only this cycle's own layers lend their curves, so another cycle on this face may crowd the same fragment differently. A molecule that may lie on top of the layer takes almost no room, so one that evaporates slowly can pile up past a layer. A metal complex's saddle is raised as its reactants are, and any other by the mean of its two sides. There are no hydrogen bonds between unlike species, so NH3 and H2O are hindered too much. In 5678 of our rev-vdW-DF2 calculations of a fragment or a saddle in a layer of another, made after this rule was chosen, the mean rise was 0.52 eV, and 0.80 eV by this rule, whose mean error was 0.50 eV (77% of the rises' mean size). 40% of those layers were of O, CO, Cl or F, and 75% on pure metals. A full layer can jam, since a step's products need their whole size in it, which can give a false lack of growth. Growth can be very sensitive to those sizes: making one residue 7% smaller cut one cycle's a hundredfold, and giving fragments that differ only in H their own sizes, in place of one, moved some onsets by over 200 K, in several functionals alike. The model also assumes that H crowds only H, that bare metal atoms crowd only each other, that a co-reactant's own O, N, halogen, Si, B, Al or Zn species crowd only each other (but for O beside a halide or oxide precursor), and that all the rest crowd each other. In DFT's layers those groups do crowd each other. The assumption stands in for a real layer's defects and for reactions on top of it, so the groups' amounts can add up to more than a real face holds. One further run has a single group. Where a layer was calculated in two cells, and its lone fragment binds more strongly in the wider one than in the narrower, that gain is left out, as is any smaller repulsion."}, "checks_against_measurements": ["This model missed our pass mark against published processes (70% of each outcome right, and temperatures within 50 K, better than guessing their median and 75% in order). So did an earlier version, whose cases guided its changes. It ran at its own doses, on flat faces, and is fitted to no case, but wasn't built blind to any. Growth counted, self-limited or not, at any temperature that the paper tried, unless one foreign solid stayed favoured. The figures are rev-vdW-DF2's. Its new cases are too few for a pass. Of 6 processes that grew the metal, it grew it in 3, but all of those are just old cases with one more dose. In 6 that grew an oxide or a nitride, it grew no metal, but nothing else either. For 7 precursors, its temperatures of decomposition were a mean 219 K from the published ones (42% of the absolute temperature; +162 K with its sign), or 120 K (23%; +40 K) if their carbon can become graphite, against 85 K for guessing their median. Many of the published ones are only upper bounds, and one is disputed. On the old cases, which are no test of the changes, it grew the metal in 19 of the 24 that did (RPBE in 4, and rev-vdW-DF2 in 2 if every adsorbate crowds every other), and wrongly in 3 of the 11 that didn't. It was off by 78 K (16%; +58 K) in 18 lowest reported temperatures of growth, against 47 K for guessing, and by 267 K (50%; +255 K) in 8 of decomposition, or 126 K (24%; +37 K) with graphite, against 86 K. Temperatures outside 50 to 650 °C count as those ends, and without graphite 9 of the 15 precursors didn't decompose below 650 °C. Most of the processes that grew the metal burn the ligands of Ru, Rh or Ir, and none confirms the model's growth from a chloride, or of a silicide or an aluminide.", "Against the tabulated enthalpies of 26 whole reactions of 12 precursors (halides, carbonyls and RuO₄), for each molecule of precursor, the mean absolute error was 1.57 eV (47% of the mean size) in rev-vdW-DF2, 1.59 (47%) in r²SCAN+rVV10, 1.94 (57%) in optB88-vdW and 1.76 (52%) in RPBE. Every one was too far uphill in every method, so the methods' spread doesn't show this error. VASP repeated three of them in all but RPBE, and was a further 0.05 to 0.36 eV uphill (2% to 13% of the error). In rev-vdW-DF2, 93 differences between them of over 0.3 eV (5.1 on average) were 15% off, and 95% had the right sign. So rev-vdW-DF2 missed our pass mark (0.5 eV and 15%). For 3 that burn two precursors' ligands, the mean absolute error was 5.53 eV (8.9% of the mean size) in rev-vdW-DF2, 4.46 (7.1%) in r²SCAN+rVV10, 5.67 (9.1%) in optB88-vdW and 4.88 (7.8%) in RPBE. So rev-vdW-DF2 missed our pass mark (the same).", "Against 15 barriers of small molecules on Ru, Rh, Ir and NiAl, derived from measurements (three are those of functionals that match molecular beams, one of them RPBE), the mean absolute error was 0.41 eV (46% of the mean size) in rev-vdW-DF2, 0.50 (55%) in r²SCAN+rVV10, 0.35 (39%) in optB88-vdW and 0.16 (18%) in RPBE. On average rev-vdW-DF2 put the 7 from the gas 0.56 eV (77%) too low, the 5 splittings on the surface 0.29 eV (31%) too low and the 3 recombinations 0.28 eV (22%) too high. In rev-vdW-DF2, 29 differences between them of over 0.2 eV (0.87 on average) were 58% off, and 86% had the right sign. So rev-vdW-DF2 missed our pass mark (0.2 eV and 25%, with differences under 50% off and 85% right in sign). RPBE met it. Trends between faces are barely tested. No measured case had a halogen, a precursor or a large ligand, or was on Mo or a silicide.", "Against 9 binding energies of H, O and small molecules on Ru, Rh and Ir, derived from measurements, the mean absolute error was 0.33 eV (29% of the mean size) in rev-vdW-DF2, 0.49 (43%) in r²SCAN+rVV10, 0.33 (29%) in optB88-vdW and 0.29 (25%) in RPBE. In rev-vdW-DF2, all of them were too strong. RPBE's error is mostly that of NH₃ and two alkanes, which it binds too weakly or not at all. In rev-vdW-DF2, 7 differences between them of over 0.2 eV (0.61 on average) were 25% off, and 100% had the right sign. So rev-vdW-DF2 missed our pass mark (0.2 eV and 25%, with differences under 50% off and 85% right in sign). Trends between faces are barely tested. No measured case had a halogen, a precursor or a large ligand, or was on Mo or a compound."], "this_network": {"fragments": 70, "steps": {"with a saddle": 122, "with no saddle on their lowest proposed path": 1, "with an estimated top": 2, "dropped, since a fragment of theirs falls apart by itself": 2, "left out for want of a value": 1}, "layers": 12, "left_out": ["CH2* + O* → CH* + OH*"]}, "how_steps_are_given": "Each functional's list is the reaction energy and the barrier (electronic, in eV), and log10 of the rate constant per second at 200, 300 and 400 °C. All are for the bare face, and count from reactants that lie apart, so crowding changes them. A rate is the constant times each reactant's coverage, and a landing's is for one site at its dose's pressure. The bonds and the prefactor are rev-vdW-DF2's, and the prefactor goes with the electronic barrier at 300 °C. The lists of fastest steps rank only scissions, chosen transfers and desorption, and not additions or most other reverse steps, which may be faster.", "cycle": {"simulation": "rev-vdW-DF2's at 225 °C", "outcome": "self-limited growth", "its last cycle's balance for each Rh atom, to two figures, without traces but with side reactions, which an endless supply of gas can make huge": "Rh(hfac)(CO)2(g) + 4.5e+06 O3(g) + 4.7 H2(g) → Rh(s) + 0.98 CF3CHO(g) + 0.9 CF2O(g) + 2.1 CO2(g) + 2 CO(g) + 6.8e+06 O2(g) + 4.1 H2O(g) + 1.3 HF(g)", "route": "One closed route along that cycle's net flows, for one unit of Rh. Others run beside it, so its net reaction needn't be the balance.", "net": {"reaction": "Rh(hfac)(CO)2(g) + 4 O3(g) + 1/2 H2(g) → Rh(s) + CF3CHO(g) + CF2O(g) + 2 CO2(g) + 2 CO(g) + 4 O2(g) + HF(g)", "electronic energy, and free energy at 200, 300 and 400 °C with each gas at 1 bar, in eV": {"rev-vdW-DF2": [-12.01, -16.19, -17.04, -17.87], "r²SCAN+rVV10": [-13.61, -17.78, -18.63, -19.46], "optB88-vdW": [-12.21, -16.38, -17.23, -18.07], "RPBE": [-13.11, -17.29, -18.14, -18.97]}, "agreement": "The functionals agree on the sign at 300 °C, where they differ by up to 1.59 eV, or 9% of its mean size.", "by_other_methods": {"about": "Enthalpy at 298 K, partly from measurement. The gases and the solid's free atoms are in each method, in Gaussians, with rev-vdW-DF2's vibrations. The atoms condense by their elements' measured enthalpies of sublimation (CRC Handbook, 2000), and a compound forms from its elements in rev-vdW-DF2. It has no spin–orbit coupling, whose lowering of a heavy atom would put deposition further downhill. No rate or simulation uses it. Against the tabulated enthalpies of 12 reductions of gaseous halides and oxides by H₂, the mean absolute error was 0.46 eV (20% of the mean size) in ωB97M-V, 0.55 (23%) in ωB97M(2) and 0.35 (15%) in CCSD(T). So ωB97M-V missed our pass mark (0.5 eV and 15%). On the 26 reactions by which the slabs' methods were checked, the mean absolute error was 0.72 eV (21% of the mean size) in ωB97M-V, 0.85 (25%) in ωB97M(2) and 0.32 (9.4%) in CCSD(T). On the 3 that burn ligands, the mean absolute error was 1.68 eV (2.7% of the mean size) in ωB97M-V, 1.68 (2.7%) in ωB97M(2) and 0.32 (2.1%) in CCSD(T) (on the 1 that gave a value). No scored case had Rh or Ir.", "enthalpy_at_25_°C_eV": {"CCSD(T)": -14.41, "ωB97M-V": -15.89, "ωB97M(2)": -15.28}}}, "doses": [{"dose": "Rh(hfac)(CO)2", "sum": "Rh(hfac)(CO)2(g) → Rh(s) + CC(CF3)O* + CF3CHO(g) + 2 CO(g)", "steps": [{"step": "Rh(hfac)(CO)2(g) → Rh(hfac)(CO)2*", "rev-vdW-DF2": [-3.38, 0.0, 3.6, 3.6, 3.5], "r²SCAN+rVV10": [-4.25, 0.0, 3.6, 3.6, 3.5], "optB88-vdW": [-3.41, 0.0, 3.6, 3.6, 3.5], "RPBE": [-0.41, 0.0, 1.5, 0.8, 0.3]}, {"step": "Rh(hfac)(CO)2* → Rh(CO)2* + hfac*", "rev-vdW-DF2": [0.13, 0.87, 3.9, 5.5, 6.6], "r²SCAN+rVV10": [0.09, 0.89, 3.7, 5.3, 6.4], "optB88-vdW": [0.23, 0.9, 3.6, 5.2, 6.4], "RPBE": [0.11, 0.88, 3.8, 5.4, 6.5], "bonds_at_the_saddle": "Rh–O 2.37 Å", "log10_prefactor": 13.1}, {"step": "hfac* → CHC(CF3)O* + CF3CO*", "rev-vdW-DF2": [-0.02, 0.72, 6.4, 7.7, 8.6], "r²SCAN+rVV10": [-0.02, 0.78, 5.7, 7.1, 8.1], "optB88-vdW": [0.06, 0.77, 5.8, 7.2, 8.2], "RPBE": [-0.26, 0.6, 7.7, 8.8, 9.5], "bonds_at_the_saddle": "C–C 1.93 Å", "log10_prefactor": 14.0}, {"step": "CHC(CF3)O* → CC(CF3)O* + H*", "rev-vdW-DF2": [-0.05, 0.52, 8.6, 9.4, 10.0], "r²SCAN+rVV10": [-0.11, 0.52, 8.7, 9.5, 10.0], "optB88-vdW": [0.02, 0.59, 7.9, 8.8, 9.5], "RPBE": [-0.01, 0.57, 8.1, 9.0, 9.6], "bonds_at_the_saddle": "C–H 1.61 Å", "log10_prefactor": 14.0}, {"step": "CF3CO* + H* → CF3CHO*", "rev-vdW-DF2": [0.45, 0.7, 4.9, 6.3, 7.2], "r²SCAN+rVV10": [0.49, 0.74, 4.5, 5.9, 6.9], "optB88-vdW": [0.36, 0.69, 5.0, 6.3, 7.3], "RPBE": [0.43, 0.67, 5.2, 6.5, 7.4], "bonds_at_the_saddle": "C–H 1.38 Å", "log10_prefactor": 12.4}, {"step": "CF3CHO* → CF3CHO(g)", "rev-vdW-DF2": [1.24, 1.24, 5.6, 7.7, 9.2], "r²SCAN+rVV10": [1.63, 1.63, 1.5, 4.4, 6.4], "optB88-vdW": [1.29, 1.29, 5.1, 7.4, 8.9], "RPBE": [0.15, 0.15, 13.0, 13.1, 13.1], "log10_prefactor": 18.7}, {"step": "Rh(CO)2* → Rh(CO)* + CO*", "rev-vdW-DF2": [0.16, 0.29, 10.0, 10.6, 11.0], "r²SCAN+rVV10": [0.25, 0.35, 9.4, 10.1, 10.5], "optB88-vdW": [0.13, 0.24, 10.6, 11.0, 11.4], "RPBE": [0.0, 0.12, 11.8, 12.0, 12.2], "bonds_at_the_saddle": "Rh–O 3.14 Å", "log10_prefactor": 13.1}, {"step": "Rh(CO)* → Rh* + CO*", "rev-vdW-DF2": [0.14, 0.35, 9.2, 9.9, 10.3], "r²SCAN+rVV10": [0.17, 0.31, 9.6, 10.2, 10.6], "optB88-vdW": [0.18, 0.34, 9.3, 9.9, 10.4], "RPBE": [0.25, 0.42, 8.5, 9.3, 9.8], "bonds_at_the_saddle": "Rh–C 2.54 Å", "log10_prefactor": 12.9}, {"step": "CO* → CO(g)", "times": "2", "rev-vdW-DF2": [2.1, 2.1, -5.7, -1.9, 0.7], "r²SCAN+rVV10": [2.3, 2.3, -7.8, -3.7, -0.8], "optB88-vdW": [2.0, 2.0, -4.6, -1.0, 1.5], "RPBE": [1.58, 1.58, -0.2, 2.7, 4.6], "log10_prefactor": 16.6}, {"step": "Rh* → Rh(s)", "reaction_energy_eV": {"rev-vdW-DF2": -1.55, "r²SCAN+rVV10": -1.62, "optB88-vdW": -1.47, "RPBE": -1.36}}]}, {"dose": "O3", "sum": "CC(CF3)O* + 4 O3(g) → CF2O(g) + 2 CO2(g) + 4 O2(g) + F*", "steps": [{"step": "CC(CF3)O* → CF3CO* + C*", "rev-vdW-DF2": [-0.1, 0.69, 6.0, 7.2, 8.1], "r²SCAN+rVV10": [-0.23, 0.67, 6.2, 7.4, 8.2], "optB88-vdW": [-0.08, 0.71, 5.8, 7.0, 7.9], "RPBE": [0.02, 0.7, 5.9, 7.1, 8.0], "bonds_at_the_saddle": "C–C 2.03 Å", "log10_prefactor": 13.3}, {"step": "CF3CO* → CF3* + CO*", "rev-vdW-DF2": [-0.88, 1.38, -0.8, 1.7, 3.5], "r²SCAN+rVV10": [-0.92, 1.41, -1.0, 1.5, 3.3], "optB88-vdW": [-0.89, 1.4, -0.9, 1.6, 3.4], "RPBE": [-0.99, 1.37, -0.7, 1.8, 3.6], "bonds_at_the_saddle": "C–C 2.02 Å", "log10_prefactor": 13.9}, {"step": "CF3* → CF2* + F*", "rev-vdW-DF2": [-0.09, 0.35, 9.2, 9.8, 10.3], "r²SCAN+rVV10": [-0.21, 0.34, 9.3, 9.9, 10.3], "optB88-vdW": [-0.09, 0.34, 9.3, 9.9, 10.4], "RPBE": [0.11, 0.45, 8.1, 8.9, 9.5], "bonds_at_the_saddle": "C–F 1.94 Å", "log10_prefactor": 12.9}, {"step": "O3(g) → O2* + O*", "times": "4", "note": "No minimum was found for O3*, whose pieces stand for it.", "rev-vdW-DF2": [-5.22, 0.0, 5.1, 5.0, 5.0], "r²SCAN+rVV10": [-5.83, 0.0, 5.1, 5.0, 5.0], "optB88-vdW": [-5.32, 0.0, 5.1, 5.0, 5.0], "RPBE": [-4.15, 0.0, 5.1, 5.0, 5.0]}, {"step": "CF2* + O* → CF2O*", "rev-vdW-DF2": [0.09, 1.05, 1.8, 3.7, 5.1], "r²SCAN+rVV10": [0.09, 1.13, 0.9, 3.0, 4.5], "optB88-vdW": [0.08, 1.03, 1.9, 3.9, 5.2], "RPBE": [0.06, 1.01, 2.1, 4.0, 5.4], "bonds_at_the_saddle": "O–C 2.05 Å", "log10_prefactor": 13.0}, {"step": "CF2O* → CF2O(g)", "rev-vdW-DF2": [0.57, 0.57, 11.4, 12.4, 13.0], "r²SCAN+rVV10": [0.88, 0.88, 8.2, 9.7, 10.7], "optB88-vdW": [0.61, 0.61, 11.0, 12.1, 12.8], "RPBE": [-0.31, 0.0, 13.0, 13.1, 13.1], "log10_prefactor": 17.4}, {"step": "O2* → O2(g)", "times": "4", "rev-vdW-DF2": [1.7, 1.7, -1.0, 2.1, 4.2], "r²SCAN+rVV10": [1.71, 1.71, -1.1, 2.0, 4.1], "optB88-vdW": [1.73, 1.73, -1.3, 1.8, 3.9], "RPBE": [0.92, 0.92, 7.3, 8.9, 10.0], "log10_prefactor": 17.0}, {"step": "C* + O* → CO*", "rev-vdW-DF2": [-0.96, 1.84, -6.1, -2.7, -0.3], "r²SCAN+rVV10": [-0.79, 2.03, -8.2, -4.4, -1.8], "optB88-vdW": [-1.0, 1.84, -6.1, -2.7, -0.3], "RPBE": [-1.24, 1.8, -5.7, -2.4, 0.0], "bonds_at_the_saddle": "C–O 1.86 Å", "log10_prefactor": 13.5}, {"step": "CO* + O* → CO2*", "times": "2", "rev-vdW-DF2": [0.95, 1.43, -2.1, 0.6, 2.5], "r²SCAN+rVV10": [1.12, 1.54, -3.2, -0.3, 1.7], "optB88-vdW": [0.86, 1.39, -1.6, 1.0, 2.9], "RPBE": [0.38, 1.36, -1.2, 1.3, 3.1], "bonds_at_the_saddle": "O–C 1.78 Å", "log10_prefactor": 13.2}, {"step": "CO2* → CO2(g)", "times": "2", "rev-vdW-DF2": [0.17, 0.17, 12.3, 12.4, 12.5], "r²SCAN+rVV10": [0.27, 0.27, 11.3, 11.6, 11.8], "optB88-vdW": [0.23, 0.23, 11.7, 11.9, 12.1], "RPBE": [-0.11, 0.0, 13.0, 13.1, 13.1], "log10_prefactor": 14.0}]}, {"dose": "H2", "sum": "1/2 H2(g) + F* → HF(g)", "steps": [{"step": "H2(g) → H2*", "times": "1/2", "rev-vdW-DF2": [-0.47, 0.0, 5.8, 5.7, 5.7], "r²SCAN+rVV10": [-0.65, 0.0, 5.8, 5.7, 5.7], "optB88-vdW": [-0.39, 0.0, 5.8, 5.7, 5.7], "RPBE": [-0.22, 0.0, 5.8, 5.7, 5.7]}, {"step": "H2* → 2 H*, with no saddle by assumption", "times": "1/2", "note": "Many starts of H2* fell apart as they relaxed on the learned potential PET-MAD, so the simulation lets it split and rejoin with no saddle, beside any path that has one. DFT didn't test that.", "reaction_energy_eV": {"rev-vdW-DF2": -0.57, "r²SCAN+rVV10": -0.62, "optB88-vdW": -0.53, "RPBE": -0.53}}, {"step": "F* + H* → HF*", "rev-vdW-DF2": [0.21, 0.78, 6.0, 7.4, 8.3], "r²SCAN+rVV10": [0.47, 0.97, 3.9, 5.6, 6.9], "optB88-vdW": [0.2, 0.79, 5.9, 7.3, 8.3], "RPBE": [-0.13, 0.68, 7.0, 8.2, 9.0], "bonds_at_the_saddle": "F–H 1.39 Å", "log10_prefactor": 14.2}, {"step": "HF* → HF(g)", "rev-vdW-DF2": [0.19, 0.19, 11.6, 11.8, 12.0], "r²SCAN+rVV10": [0.25, 0.25, 11.0, 11.3, 11.5], "optB88-vdW": [0.21, 0.21, 11.4, 11.6, 11.8], "RPBE": [0.05, 0.05, 13.0, 13.0, 13.0], "log10_prefactor": 13.5}]}]}, "competing_reactions": {"fastest_steps_of_each_reactant_and_ligand": {"Rh(hfac)(CO)2*": [{"step": "Rh(hfac)(CO)2* → Rh(hfac)(CO)* + CO*", "rev-vdW-DF2": [0.09, 0.4, 9.3, 10.0, 10.6], "r²SCAN+rVV10": [0.2, 0.44, 8.9, 9.7, 10.3], "optB88-vdW": [0.09, 0.38, 9.5, 10.2, 10.7], "RPBE": [-0.15, 0.27, 10.7, 11.2, 11.6], "bonds_at_the_saddle": "Rh–C 2.93 Å", "log10_prefactor": 13.5}, {"step": "Rh(hfac)(CO)2* → Rh(CO)2* + hfac*", "values": "as above"}, {"step": "Rh(hfac)(CO)2* → Rh(CF3C(O)CC(CF3)O)(CO)2* + H*", "rev-vdW-DF2": [0.29, 1.36, 0.4, 2.7, 4.3], "r²SCAN+rVV10": [0.29, 1.48, -0.8, 1.7, 3.5], "optB88-vdW": [0.41, 1.49, -0.9, 1.6, 3.4], "RPBE": [0.26, 1.28, 1.3, 3.4, 5.0], "bonds_at_the_saddle": "C–H 1.58 Å", "log10_prefactor": 14.7}, {"step": "Rh(hfac)(CO)2* → Rh(hfac)(CO)2(g)", "rev-vdW-DF2": [3.38, 3.38, -16.6, -10.3, -5.9], "r²SCAN+rVV10": [4.25, 4.25, -25.9, -17.9, -12.4], "optB88-vdW": [3.41, 3.41, -16.9, -10.5, -6.1], "RPBE": [0.41, 0.41, 13.0, 13.1, 13.1], "log10_prefactor": 19.5}], "H2*": [{"step": "H2* → 2 H*", "rev-vdW-DF2": [-0.57, 0.02, 13.0, 13.1, 13.1], "r²SCAN+rVV10": [-0.62, 0.01, 13.0, 13.1, 13.1], "optB88-vdW": [-0.53, 0.04, 13.0, 13.1, 13.1], "RPBE": [-0.53, 0.03, 13.0, 13.1, 13.1], "bonds_at_the_saddle": "H–H 1.17 Å", "log10_prefactor": 13.3}, {"step": "H2* → H2(g)", "rev-vdW-DF2": [0.47, 0.47, 9.4, 10.2, 10.7], "r²SCAN+rVV10": [0.65, 0.65, 7.4, 8.6, 9.3], "optB88-vdW": [0.39, 0.39, 10.3, 10.9, 11.3], "RPBE": [0.22, 0.22, 12.0, 12.3, 12.6], "log10_prefactor": 14.3}], "CO*": [{"step": "CO* → CO(g)", "values": "as above"}, {"step": "CO* → C* + O*", "rev-vdW-DF2": [0.96, 2.8, -16.9, -11.8, -8.2], "r²SCAN+rVV10": [0.79, 2.83, -17.2, -12.1, -8.4], "optB88-vdW": [1.0, 2.84, -17.4, -12.2, -8.5], "RPBE": [1.24, 3.04, -19.5, -13.9, -10.0], "bonds_at_the_saddle": "C–O 1.86 Å", "log10_prefactor": 12.8}], "hfac*": [{"step": "hfac* → CHC(CF3)O* + CF3CO*", "values": "as above"}, {"step": "hfac* → CF3C(O)CC(CF3)O* + H*", "rev-vdW-DF2": [0.19, 0.84, 6.0, 7.4, 8.3], "r²SCAN+rVV10": [0.27, 0.91, 5.3, 6.8, 7.8], "optB88-vdW": [0.23, 0.94, 5.0, 6.5, 7.6], "RPBE": [-0.14, 0.83, 6.2, 7.5, 8.4], "bonds_at_the_saddle": "C–H 1.66 Å", "log10_prefactor": 14.8}, {"step": "hfac* + O* → CF3C(O)CC(CF3)O* + OH*", "rev-vdW-DF2": [0.48, 1.44, -0.4, 2.1, 3.8], "r²SCAN+rVV10": [0.55, 1.65, -2.6, 0.3, 2.3], "optB88-vdW": [0.48, 1.42, -0.2, 2.2, 4.0], "RPBE": [0.15, 1.03, 3.9, 5.7, 6.9], "bonds_at_the_saddle": "C–H 1.38 Å, H–O 1.26 Å", "log10_prefactor": 14.7}]}, "the_precursor_alone": {"about": "One dose and purge of the precursor on the clean face at 400 °C, in rev-vdW-DF2's simulation.", "gases_given_off_less_taken_up_per_nm2": {"CO(g)": 10, "Rh(hfac)(CO)2(g)": -3.1, "CF3CHO(g)": 2.0, "HF(g)": 0.38, "H2(g)": 0.37}, "left_on_each_nm2": {"CF*": 5.8, "F*": 2.0, "CF3*": 1.5}, "one_of_its_routes": "Rh(hfac)(CO)2(g) → Rh(s) + CF3CHO(g) + 1/2 CF3* + 3 CO(g) + 3/2 CF*", "steps": [{"step": "Rh(hfac)(CO)2(g) → Rh(hfac)(CO)2*", "values": "as above"}, {"step": "Rh(hfac)(CO)2* → Rh(hfac)(CO)* + CO*", "values": "as above"}, {"step": "Rh(hfac)(CO)* → Rh(CO)* + hfac*", "rev-vdW-DF2": [0.21, 5.8, 7.0, 7.9], "r²SCAN+rVV10": [0.14, 0.6, 6.5, 7.6, 8.3], "optB88-vdW": [0.28, 0.72, 5.1, 6.4, 7.4], "RPBE": [0.25, 0.81, 4.2, 5.7, 6.7], "bonds_at_the_saddle": "Rh–O 2.77 Å", "log10_prefactor": 12.8}, {"step": "hfac* → CF3C(O)CC(CF3)O* + H*", "values": "as above"}, {"step": "CF3C(O)CC(CF3)O* → CC(CF3)O* + CF3CO*", "rev-vdW-DF2": [-0.26, 0.64, 6.4, 7.5, 8.3], "r²SCAN+rVV10": [-0.39, 0.61, 6.8, 7.8, 8.5], "optB88-vdW": [-0.15, 0.74, 5.4, 6.7, 7.6], "RPBE": [-0.13, 0.85, 4.2, 5.6, 6.7], "bonds_at_the_saddle": "C–C 1.95 Å", "log10_prefactor": 13.1}, {"step": "CC(CF3)O* → CF3CO* + C*", "values": "as above"}, {"step": "CF3CO* + H* → CF3CHO*", "values": "as above"}, {"step": "CF3CHO* → CF3CHO(g)", "values": "as above"}, {"step": "CF3CO* → CF3* + CO*", "values": "as above"}, {"step": "CF3* → CF2* + F*", "times": "1/2", "values": "as above"}, {"step": "Rh(CO)* → Rh* + CO*", "values": "as above"}, {"step": "CF2* → CF* + F*", "times": "1/2", "rev-vdW-DF2": [-0.68, 0.38, 9.0, 9.7, 10.2], "r²SCAN+rVV10": [-0.83, 0.38, 9.0, 9.7, 10.2], "optB88-vdW": [-0.67, 0.36, 9.2, 9.8, 10.3], "RPBE": [-0.57, 0.43, 8.5, 9.2, 9.8], "bonds_at_the_saddle": "F–C 1.85 Å", "log10_prefactor": 13.0}, {"step": "CO* → CO(g)", "times": "3", "values": "as above"}, {"step": "C* + F* → CF*", "rev-vdW-DF2": [-0.44, 1.05, 1.6, 3.5, 4.9], "r²SCAN+rVV10": [-0.21, 1.28, -0.8, 1.5, 3.2], "optB88-vdW": [-0.41, 1.06, 1.5, 3.4, 4.8], "RPBE": [-0.61, 0.95, 2.6, 4.4, 5.6], "bonds_at_the_saddle": "C–F 1.92 Å", "log10_prefactor": 12.8}, {"step": "Rh* → Rh(s)", "values": "as above"}]}, "by_thermodynamics": {"about": "Each reactant's most favourable overall reaction by itself or with the film, whatever its rate, among the calculated solids and this network's gases, by rev-vdW-DF2's free energy at 300 °C.", "Rh(hfac)(CO)2": {"reaction": "Rh(hfac)(CO)2(g) → Rh(s) + 15/4 C(s) + 5/4 CF4(g) + 2 CO2(g) + HF(g)", "electronic energy, and free energy at 200, 300 and 400 °C with each gas at 1 bar, in eV": {"rev-vdW-DF2": [-3.29, -5.35, -5.74, -6.13], "r²SCAN+rVV10": [-3.26, -5.31, -5.71, -6.1], "optB88-vdW": [-3.15, -5.2, -5.6, -5.99], "RPBE": [-2.98, -5.03, -5.43, -5.82]}, "agreement": "The functionals agree on the sign at 300 °C, where they differ by up to 0.31 eV, or 6% of its mean size."}, "O3": {"reaction": "3/2 Rh(s) + O3(g) → 3/2 RhO2(s)", "electronic energy, and free energy at 200, 300 and 400 °C with each gas at 1 bar, in eV": {"rev-vdW-DF2": [-5.55, -4.43, -4.21, -3.99], "r²SCAN+rVV10": [-6.35, -5.22, -5.01, -4.79], "optB88-vdW": [-5.94, -4.82, -4.6, -4.38], "RPBE": [-4.22, -3.1, -2.88, -2.67]}, "agreement": "The functionals agree on the sign at 300 °C, where they differ by up to 2.13 eV, or 51% of its mean size."}, "H2": "none"}, "decomposition_in_the_gas": {"method": "Single points in Gaussian bases in our DFT code, on PBE0-D3(BJ) structures, for the single steps that a search with the learned potential OrbMol-v2 found likeliest. Saddles have transition-state theory's rates, and bonds that break without one a ceiling, from rejoining at every collision. The rates are for 10 Pa of the vapour in 100 Pa of N2, and are forward ones alone, so less is lost where the products rejoin. Surfaces, chains and routes of several steps aren't counted, and can be far faster. Against 5 measured rates of silanes' and aluminium alkyls' eliminations at high pressure, the rates were off by a mean factor of 18.1 in ωB97M-V, 19.8 in PBE0-D3(BJ) and 86.0 in r²SCAN-D4. As free-energy barriers, in ωB97M-V, 8 differences between them of over 0.2 eV (0.68 on average) were 29% off, and 100% had the right sign. So ωB97M-V missed our pass mark (tenfold, with differences under 50% off and 85% right in sign). No transition metal's rate was checked, nor the slowing at low pressure. These rates aren't in the simulation.", "Rh(hfac)(CO)2": {"fastest_at_400_°C": "Rh(hfac)(CO)2 → Rh(hfac)(CO) + CO", "log10 of a ceiling on the calculated channels' forward rate per second at 200, 300 and 400 °C": {"ωB97M-V": [-3.6, 0.2, 2.9], "PBE0-D3(BJ)": [-6.6, -2.2, 0.8], "r²SCAN-D4": [-8.3, -3.6, -0.4], "ωB97M(2)": [-6.4, -2.1, 1.0], "CCSD(T)": [-5.9, -1.6, 1.3]}}, "O3": {"fastest_at_400_°C": "O3 → O2 + O", "log10 of a ceiling on the calculated channels' forward rate per second at 200, 300 and 400 °C": {"ωB97M-V": [0.5, 1.8, 2.7], "PBE0-D3(BJ)": [0.5, 1.8, 2.7], "r²SCAN-D4": [-1.4, 0.2, 1.4], "ωB97M(2)": [0.3, 1.6, 2.5], "CCSD(T)": [-1.6, 0.1, 1.3]}}, "H2": {"fastest_at_400_°C": "H2 → 2 H", "log10 of a ceiling on the calculated channels' forward rate per second at 200, 300 and 400 °C": {"ωB97M-V": [-39.8, -31.6, -25.8], "PBE0-D3(BJ)": [-38.0, -30.1, -24.5], "r²SCAN-D4": [-39.4, -31.3, -25.6], "ωB97M(2)": [-39.8, -31.6, -25.8], "CCSD(T)": [-40.2, -31.9, -26.1]}}}}, "simulated_growth": {"about": "Simulated every 25 °C. Growth is the metal's atoms a nm² in the last cycle, and counts from 0.15. It's unlimited, as in chemical vapour deposition, if it's over 30 or if a dose of the precursor by itself still deposits over a quarter as much after 200 to 1,900 s of it, on the shared steps, which lack any traps or routes that this cycle's add. That deposit may then still be changing, by tenfold or more. What one reactant deposits otherwise is named at about that share, and etching is a net loss of the metal. Such rates assume an endless supply of gas. Self-limited growth needn't be saturated, since the cycle may clear the residues that stop a reactant by itself. A window is where growth is self-limited, the metal's share of the deposit is within 9 at.% of the film's, the precursor doesn't go on depositing with its residues, and no foreign solid is named. One is named only if it's favoured at the end of every dose (in unlimited growth, of the precursor's), among the elements and the incomplete set of compounds, nearly all binary, that were calculated. The face also has to hold over one atom a nm² of each of its foreign elements, even if only in whole ligands, so a solid may be favoured within a window too. Of several, the one that gains most for each of its atoms is named, though another may be more stable. All four functionals put every checked deposition from a halide, a carbonyl or RuO4 too far uphill, by about half of its enthalpy's mean size, so a lack of growth, or etching, may be false even where they agree.", "doubt": "The precursor's carbon has no sink in the model's main runs, so any that stays shuts the face, and limits the growth by assumption. A lack of deposition by the precursor alone, or a window's upper end, is therefore no sign that it's stable. In the other limit, if its carbon can also become graphite with no barrier, which may be too easy, the precursor alone still stops up to 650 °C in rev-vdW-DF2. Other residues, or fragments that don't reach bare C, can still shut the face, so that is no sign of stability either.", "rev-vdW-DF2": {"outcomes": {"50 to 650 °C": "self-limited growth"}, "°C": [100, 150, 200, 250, 300, 350, 400], "Rh in a cycle": [0.42, 1.9, 3.2, 3.8, 3.6, 4.1, 4.0], "Rh from the precursor alone, with no sink for its carbon": [0, 0, 0, 0, 0, 0, 0], "Rh from the precursor alone, if its residues can form solids, and its carbon graphite, with no barrier": [0, 0, 0, 0, 0, 0, 0], "C left in broken ligands by its first dose": [6.3, 7.3, 10, 12, 7.9, 7.4, 7.3]}, "r²SCAN+rVV10": {"outcomes": {"50 °C": "no growth of Rh, with solid Rh2O3 favoured", "75 to 650 °C": "self-limited growth"}, "°C": [100, 150, 200, 250, 300, 350, 400], "Rh in a cycle": [1.9, 1.2, 1.5, 3.9, 4.0, 4.5, 4.2], "Rh from the precursor alone, with no sink for its carbon": [0.015, 0.0063, 0, 0, 0, 0, 0], "Rh from the precursor alone, if its residues can form solids, and its carbon graphite, with no barrier": [0.026, 0.0074, 0, 0, 0, 0, 0], "still_changing_in_the_last_cycle": "75 °C", "C left in broken ligands by its first dose": [6.9, 7.1, 8.1, 12, 12, 7.8, 7.6], "at_50_°C_where_the_cycles_give_no_growth": {"left_on_each_nm2": {"H*": 16, "O*": 13, "CF3C(O)O*": 2.1, "RhO(hfac)*": 1.1}, "most_limiting_step": "CC(CF3)O* → CF3CO* + C*, in the dose and purge of O3. Its barrier on the bare face is 0.67 eV. Made ten times faster both ways, it raises the growth a few cycles later from 2.1e-05 to 0.00013, the most of 1 tried that pile up no residue. Over the last 20 of 200 more cycles the mean growth is 0.0001 with that haste, and 1.9e-05 without."}}, "optB88-vdW": {"outcomes": {"50 to 75 °C": "no growth of Rh", "100 to 650 °C": "self-limited growth"}, "°C": [100, 150, 200, 250, 300, 350, 400], "Rh in a cycle": [0.21, 1.8, 3.2, 3.3, 3.3, 3.8, 4.0], "Rh from the precursor alone, with no sink for its carbon": [0, 0, 0, 0, 0, 0, 0], "Rh from the precursor alone, if its residues can form solids, and its carbon graphite, with no barrier": [0.0059, 0, 0, 0, 0, 0, 0], "still_changing_in_the_last_cycle": "50 °C", "earlier_cycles_that_did_grow_where_the_last_doesn't,_if_ten_or_more": {"50 °C": 56}, "C left in broken ligands by its first dose": [6.5, 8.0, 11, 11, 7.4, 7.2, 7.1], "at_75_°C_where_the_cycles_give_no_growth": {"left_on_each_nm2": {"O*": 7.1, "CF3CO*": 4.4, "CF3C(O)O*": 0.16}, "most_limiting_step": "CF3CHO* → CF3CHO(g), in the dose and purge of Rh(hfac)(CO)2. Its barrier on the bare face is 1.29 eV. Made ten times faster both ways, it raises the growth a few cycles later from 0.043 to 0.15, the most of 25 tried that pile up no residue. Over the last 20 of 200 more cycles the mean growth is 0.14 with that haste, and 0.043 without."}}, "RPBE": {"outcomes": {"50 to 75 °C": "no growth of Rh", "100 °C": "self-limited growth", "125 °C": "no growth of Rh", "150 to 525 °C": "self-limited growth", "550 °C": "no growth of Rh", "575 to 650 °C": "etching"}, "°C": [100, 150, 200, 250, 300, 350, 400], "Rh in a cycle": [0.23, 0.15, 0.21, 0.56, 0.55, 0.48, 0.34], "Rh from the precursor alone, with no sink for its carbon": [0, 0, 0, 0, 0, 0, 0], "Rh from the precursor alone, if its residues can form solids, and its carbon graphite, with no barrier": [0, 0, 0, 0, 0, 0, 0], "C left in broken ligands by its first dose": [0.51, 0.56, 0.65, 1.6, 1.7, 1.5, 1.4], "at_75_°C_where_the_cycles_give_no_growth": {"left_on_each_nm2": {"O*": 6.9, "RhO(hfac)*": 1.2}, "most_limiting_step": "H* + O* → OH*, in the dose and purge of H2. Its barrier on the bare face is 1.27 eV. Made ten times faster both ways, it raises the growth a few cycles later from 0.0094 to 0.11, the most of 20 tried that pile up no residue. Over the last 20 of 200 more cycles the mean growth is 0.11 with that haste, and 0.0094 without."}}, "rev-vdW-DF2, if every adsorbate crowds every other": {"50 to 250 °C": "no growth of Rh, with solid RhO2 favoured", "275 to 650 °C": "self-limited growth"}}, "one_simulated_cycle": {"about": "Cycle 4 of rev-vdW-DF2's simulation at 225 °C, on each nm². Only the largest amounts are given.", "doses": [{"dose": "Rh(hfac)(CO)2", "gases_given_off_less_taken_up": {"CO(g)": 7.6, "Rh(hfac)(CO)2(g)": -3.8, "CF3CHO(g)": 3.5, "H2(g)": 0.11, "HF(g)": 0.0099}, "left_after_its_purge": {"CC(CF3)O*": 3.8, "CF3CO*": 0.23, "CF*": 0.06}}, {"dose": "O3", "gases_given_off_less_taken_up": {"O2(g)": 26000000, "O3(g)": -17000000, "CO2(g)": 8.0, "CF2O(g)": 3.4}, "left_after_its_purge": {"O*": 15, "F*": 4.7, "CF3CO*": 0.18}}, {"dose": "H2", "gases_given_off_less_taken_up": {"H2(g)": -18, "H2O(g)": 15, "HF(g)": 4.7, "CF3CHO(g)": 0.15}, "left_after_its_purge": {}}]}, "simulated_window_up_to_400_°C": {"rev-vdW-DF2": "50 to 400 °C", "r²SCAN+rVV10": "75 to 400 °C", "optB88-vdW": "100 to 400 °C", "RPBE": "100 and 150 to 400 °C", "agreement": "All have one, and share 100 and 150 to 400 °C.", "rev-vdW-DF2, if every adsorbate crowds every other": "275 to 400 °C", "rev-vdW-DF2, if the steps whose tops weren't found have no barrier": "50 to 400 °C", "what the precursor's own deposition leaves of each window if its carbon can also become graphite with no barrier": {"rev-vdW-DF2": "50 to 400 °C", "r²SCAN+rVV10": "75 to 400 °C", "optB88-vdW": "100 to 400 °C", "RPBE": "100 and 150 to 400 °C"}, "caveat": "Within rev-vdW-DF2's window, a long dose of the precursor by itself favours solid RhF3. It might go on decomposing on that solid, which the model can't show, so a real window may end far lower.", "solids_within_a_cycle": "At 225 °C rev-vdW-DF2 favours solid C after Rh(hfac)(CO)2, by 0.74 eV an atom; and RhO2 after O3, by 1.27 eV an atom. The model keeps such atoms on top, for another dose to remove, so a real film may be less pure, or that solid."}}